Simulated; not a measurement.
{"material": "amorphous Be₀.₈Ta₀.₂O₁.₃ on GaN", "family": "amorphous insulators on GaN and silicon carbide", "design": {"channel": "GaN", "host": "Be", "guest": "Ta", "share": 0.2, "nitrogen": 0}, "what": "one periodic stack of amorphous Be₀.₈Ta₀.₂O₁.₃ and GaN(0001), with two interfaces", "formula": "Be48Ga120Ta12H18N120O87", "method": "Quenched from the melt with the learned potential PET-MAD, and partly relaxed in r²SCAN with the channel's inner planes held. The barriers use this stack's line-up, HSE06 edges for the channel, and dielectric-dependent PBE0 edges for the vibrating glass. The channel is two mirrored halves, whose backs are capped with hydrogen and face each other across a gap.", "check_against_measurements": {"summary": "Barriers for holes were compared with 18 photoemission values from three groups, mostly of simple oxides on GaN. A change of insulator within one group's values was 0.63 eV off, against 1.03 eV for predicting no change, but among the metal oxides alone it was hardly better than predicting no change. Barriers for electrons failed the same check (1.6 eV off, no better than no change), and oxynitrides, the interface's own dipole and the other properties are unchecked.", "properties": {"barrier for holes": {"bar": "missed, with an error in a change of 0.63 eV, where 0.5 was allowed and predicting no change gives 1.03", "least_change_taken_as_resolved": "0.65 eV"}}, "failed": {"barrier for electrons": "an error in a change of 1.63 eV, against a bar of 0.50 and 1.60 for predicting no change"}}, "known_limit": "Against 12 measured cases on GaN and SiC, ten of this method's conduction edges were within about 0.8 eV, as often high as low. MgO's was about 3 eV too low, and that of an oxide of Al and Ti 1.5 eV too high. So a change in the barrier for electrons between insulators was no better than predicting none.", "caveats": ["By our own rule, a cell is partly crystallised if its cations' strongest Bragg peak is over half a perfect crystal's. Glassy ones have 0.15 to 0.4 of it, and some lie between.", "The hybrid's gaps of these glasses can miss those of real films by about 2 eV either way. Silica's is 9.9 eV against a measured 8.9 (Afanas'ev and Stesmans, 2000), and MgO's barriers on GaN are 2.3 eV for holes and 0.1 for electrons, against a measured 1.2 and 2.8 (Supardan and colleagues, 2019)."], "quench_ps": 13.8, "partly_crystallised": false, "strongest_bragg_peak_of_the_cations": 0.158, "barriers_ev": {"electrons": 2.13, "holes": 1.658}, "r2scan_gap_at_one_k_point_ev": 2.402, "largest_force_left_ev_angstrom": 0.269, "structure_from_learned_potential": {"lattice_angstrom": [[9.567, 5.524, 0.0], [-9.567, 5.524, 0.0], [0.0, 0.0, 44.764]], "sites_fractional": [["Ga", 0.0004, 0.5005, 0.6263], ["Ga", 0.1708, 0.8346, 0.6262], ["Ga", 0.9992, 0.9925, 0.6285], ["Ga", 0.164, 0.3346, 0.6242], ["Ga", 0.3347, 0.6637, 0.6259], ["Ga", 0.3285, 0.1743, 0.6308], ["Ga", 0.4993, 0.5002, 0.6264], ["Ga", 0.6656, 0.8304, 0.6274], ["Ga", 0.4992, 0.0031, 0.6248], ["Ga", 0.6697, 0.3347, 0.6262], ["Ga", 0.8351, 0.6645, 0.6246], ["Ga", 0.8338, 0.1677, 0.626], ["N", 0.1691, 0.6674, 0.6125], ["N", 0.3324, 0.0076, 0.6138], ["N", 0.1607, 0.1632, 0.6131], ["N", 0.3336, 0.4991, 0.6104], ["N", 0.4997, 0.835, 0.6127], ["N", 0.4995, 0.3316, 0.6139], ["N", 0.6678, 0.6652, 0.612], ["N", 0.8337, 0.9981, 0.6142], ["N", 0.6673, 0.1677, 0.6115], ["N", 0.8347, 0.4976, 0.6112], ["N", 0.0027, 0.8318, 0.6116], ["N", 0.9971, 0.3332, 0.6115], ["Ga", 0.1671, 0.6668, 0.5688], ["Ga", 0.3328, 0.0018, 0.5694], ["Ga", 0.166, 0.1655, 0.5694], ["Ga", 0.3337, 0.5001, 0.568], ["Ga", 0.5, 0.8333, 0.5689], ["Ga", 0.4993, 0.3325, 0.5696], ["Ga", 0.6665, 0.6662, 0.5687], ["Ga", 0.8338, 0.9994, 0.5696], ["Ga", 0.6671, 0.1673, 0.5684], ["Ga", 0.8336, 0.4994, 0.5682], ["Ga", 0.0005, 0.8335, 0.5686], ["Ga", 0.9995, 0.3334, 0.5683], ["N", 0.0, 0.5, 0.5545], ["N", 0.1667, 0.8333, 0.5545], ["N", 0.0, 0.0, 0.5545], ["N", 0.1667, 0.3333, 0.5545], ["N", 0.3333, 0.6667, 0.5545], ["N", 0.3333, 0.1667, 0.5545], ["N", 0.5, 0.5, 0.5545], ["N", 0.6667, 0.8333, 0.5545], ["N", 0.5, 0.0, 0.5545], ["N", 0.6667, 0.3333, 0.5545], ["N", 0.8333, 0.6667, 0.5545], ["N", 0.8333, 0.1667, 0.5545], ["Ga", 0.0, 0.5, 0.5107], ["Ga", 0.1667, 0.8333, 0.5107], ["Ga", 0.0, 0.0, 0.5107], ["Ga", 0.1667, 0.3333, 0.5107], ["Ga", 0.3333, 0.6667, 0.5107], ["Ga", 0.3333, 0.1667, 0.5107], ["Ga", 0.5, 0.5, 0.5107], ["Ga", 0.6667, 0.8333, 0.5107], ["Ga", 0.5, 0.0, 0.5107], ["Ga", 0.6667, 0.3333, 0.5107], ["Ga", 0.8333, 0.6667, 0.5107], ["Ga", 0.8333, 0.1667, 0.5107], ["N", 0.1667, 0.6667, 0.4964], ["N", 0.3333, 1.0, 0.4964], ["N", 0.1667, 0.1667, 0.4964], ["N", 0.3333, 0.5, 0.4964], ["N", 0.5, 0.8333, 0.4964], ["N", 0.5, 0.3333, 0.4964], ["N", 0.6667, 0.6667, 0.4964], ["N", 0.8333, 1.0, 0.4964], ["N", 0.6667, 0.1667, 0.4964], ["N", 0.8333, 0.5, 0.4964], ["N", 0.0, 0.8333, 0.4964], ["N", 1.0, 0.3333, 0.4964], ["Ga", 0.1667, 0.6667, 0.4527], ["Ga", 0.3333, 1.0, 0.4527], ["Ga", 0.1667, 0.1667, 0.4527], ["Ga", 0.3333, 0.5, 0.4527], ["Ga", 0.5, 0.8333, 0.4527], ["Ga", 0.5, 0.3333, 0.4527], ["Ga", 0.6667, 0.6667, 0.4527], ["Ga", 0.8333, 1.0, 0.4527], ["Ga", 0.6667, 0.1667, 0.4527], ["Ga", 0.8333, 0.5, 0.4527], ["Ga", 0.0, 0.8333, 0.4527], ["Ga", 1.0, 0.3333, 0.4527], ["N", 0.0, 0.5, 0.4384], ["N", 0.1667, 0.8333, 0.4384], ["N", 0.0, 0.0, 0.4384], ["N", 0.1667, 0.3333, 0.4384], ["N", 0.3333, 0.6667, 0.4384], ["N", 0.3333, 0.1667, 0.4384], ["N", 0.5, 0.5, 0.4384], ["N", 0.6667, 0.8333, 0.4384], ["N", 0.5, 0.0, 0.4384], ["N", 0.6667, 0.3333, 0.4384], ["N", 0.8333, 0.6667, 0.4384], ["N", 0.8333, 0.1667, 0.4384], ["Ga", 0.0, 0.5, 0.3947], ["Ga", 0.1667, 0.8333, 0.3947], ["Ga", 0.0, 0.0, 0.3947], ["Ga", 0.1667, 0.3333, 0.3947], ["Ga", 0.3333, 0.6667, 0.3947], ["Ga", 0.3333, 0.1667, 0.3947], ["Ga", 0.5, 0.5, 0.3947], ["Ga", 0.6667, 0.8333, 0.3947], ["Ga", 0.5, 0.0, 0.3947], ["Ga", 0.6667, 0.3333, 0.3947], ["Ga", 0.8333, 0.6667, 0.3947], ["Ga", 0.8333, 0.1667, 0.3947], ["N", 0.1667, 0.6667, 0.3804], ["N", 0.3333, 1.0, 0.3804], ["N", 0.1667, 0.1667, 0.3804], ["N", 0.3333, 0.5, 0.3804], ["N", 0.5, 0.8333, 0.3804], ["N", 0.5, 0.3333, 0.3804], ["N", 0.6667, 0.6667, 0.3804], ["N", 0.8333, 1.0, 0.3804], ["N", 0.6667, 0.1667, 0.3804], ["N", 0.8333, 0.5, 0.3804], ["N", 0.0, 0.8333, 0.3804], ["N", 1.0, 0.3333, 0.3804], ["H", 0.3333, 1.0, 0.3576], ["H", 0.1667, 0.1667, 0.3576], ["H", 0.3333, 0.5, 0.3576], ["H", 0.5, 0.8333, 0.3576], ["H", 0.6667, 0.6667, 0.3576], ["H", 0.6667, 0.1667, 0.3576], ["H", 0.8333, 0.5, 0.3576], ["H", 0.0, 0.8333, 0.3576], ["H", 1.0, 0.3333, 0.3576], ["Ga", 0.0027, 0.5002, 0.0025], ["Ga", 0.1625, 0.8287, 0.0018], ["Ga", 0.9935, 0.9958, 0.0021], ["Ga", 0.1696, 0.3278, 0.0011], ["Ga", 0.3305, 0.6703, 0.0021], ["Ga", 0.3374, 0.1605, 0.9981], ["Ga", 0.4942, 0.5067, 0.994], ["Ga", 0.6511, 0.8157, 0.9993], ["Ga", 0.5059, 0.9992, 0.0001], ["Ga", 0.662, 0.3399, 0.9984], ["Ga", 0.834, 0.6635, 0.9987], ["Ga", 0.8322, 0.1681, 0.0029], ["N", 0.1632, 0.6648, 0.0167], ["N", 0.3346, 0.994, 0.0138], ["N", 0.1681, 0.1603, 0.0135], ["N", 0.3306, 0.5002, 0.0133], ["N", 0.4983, 0.8329, 0.0162], ["N", 0.4948, 0.3344, 0.0133], ["N", 0.6676, 0.658, 0.014], ["N", 0.8225, 0.9934, 0.0135], ["N", 0.6661, 0.1743, 0.0141], ["N", 0.8342, 0.4976, 0.0135], ["N", 0.996, 0.8301, 0.0153], ["N", 0.0042, 0.3326, 0.0153], ["Ga", 0.1668, 0.6668, 0.0592], ["Ga", 0.334, 0.9997, 0.0576], ["Ga", 0.168, 0.1659, 0.0577], ["Ga", 0.3347, 0.5003, 0.0573], ["Ga", 0.5004, 0.8338, 0.0586], ["Ga", 0.4994, 0.3343, 0.0566], ["Ga", 0.6662, 0.6644, 0.0572], ["Ga", 0.8308, 0.9979, 0.0578], ["Ga", 0.6658, 0.1684, 0.0578], ["Ga", 0.8326, 0.4996, 0.0576], ["Ga", 0.9988, 0.8318, 0.0583], ["Ga", 0.0013, 0.3338, 0.0586], ["N", 0.0, 0.5, 0.0723], ["N", 0.1667, 0.8333, 0.0723], ["N", 0.0, 0.0, 0.0723], ["N", 0.1667, 0.3333, 0.0723], ["N", 0.3333, 0.6667, 0.0723], ["N", 0.3333, 0.1667, 0.0723], ["N", 0.5, 0.5, 0.0723], ["N", 0.6667, 0.8333, 0.0723], ["N", 0.5, 0.0, 0.0723], ["N", 0.6667, 0.3333, 0.0723], ["N", 0.8333, 0.6667, 0.0723], ["N", 0.8333, 0.1667, 0.0723], ["Ga", 0.0, 0.5, 0.116], ["Ga", 0.1667, 0.8333, 0.116], ["Ga", 0.0, 0.0, 0.116], ["Ga", 0.1667, 0.3333, 0.116], ["Ga", 0.3333, 0.6667, 0.116], ["Ga", 0.3333, 0.1667, 0.116], ["Ga", 0.5, 0.5, 0.116], ["Ga", 0.6667, 0.8333, 0.116], ["Ga", 0.5, 0.0, 0.116], ["Ga", 0.6667, 0.3333, 0.116], ["Ga", 0.8333, 0.6667, 0.116], ["Ga", 0.8333, 0.1667, 0.116], ["N", 0.1667, 0.6667, 0.1303], ["N", 0.3333, 1.0, 0.1303], ["N", 0.1667, 0.1667, 0.1303], ["N", 0.3333, 0.5, 0.1303], ["N", 0.5, 0.8333, 0.1303], ["N", 0.5, 0.3333, 0.1303], ["N", 0.6667, 0.6667, 0.1303], ["N", 0.8333, 1.0, 0.1303], ["N", 0.6667, 0.1667, 0.1303], ["N", 0.8333, 0.5, 0.1303], ["N", 0.0, 0.8333, 0.1303], ["N", 1.0, 0.3333, 0.1303], ["Ga", 0.1667, 0.6667, 0.1741], ["Ga", 0.3333, 1.0, 0.1741], ["Ga", 0.1667, 0.1667, 0.1741], ["Ga", 0.3333, 0.5, 0.1741], ["Ga", 0.5, 0.8333, 0.1741], ["Ga", 0.5, 0.3333, 0.1741], ["Ga", 0.6667, 0.6667, 0.1741], ["Ga", 0.8333, 1.0, 0.1741], ["Ga", 0.6667, 0.1667, 0.1741], ["Ga", 0.8333, 0.5, 0.1741], ["Ga", 0.0, 0.8333, 0.1741], ["Ga", 1.0, 0.3333, 0.1741], ["N", 0.0, 0.5, 0.1884], ["N", 0.1667, 0.8333, 0.1884], ["N", 0.0, 0.0, 0.1884], ["N", 0.1667, 0.3333, 0.1884], ["N", 0.3333, 0.6667, 0.1884], ["N", 0.3333, 0.1667, 0.1884], ["N", 0.5, 0.5, 0.1884], ["N", 0.6667, 0.8333, 0.1884], ["N", 0.5, 0.0, 0.1884], ["N", 0.6667, 0.3333, 0.1884], ["N", 0.8333, 0.6667, 0.1884], ["N", 0.8333, 0.1667, 0.1884], ["Ga", 0.0, 0.5, 0.2321], ["Ga", 0.1667, 0.8333, 0.2321], ["Ga", 0.0, 0.0, 0.2321], ["Ga", 0.1667, 0.3333, 0.2321], ["Ga", 0.3333, 0.6667, 0.2321], ["Ga", 0.3333, 0.1667, 0.2321], ["Ga", 0.5, 0.5, 0.2321], ["Ga", 0.6667, 0.8333, 0.2321], ["Ga", 0.5, 0.0, 0.2321], ["Ga", 0.6667, 0.3333, 0.2321], ["Ga", 0.8333, 0.6667, 0.2321], ["Ga", 0.8333, 0.1667, 0.2321], ["N", 0.1667, 0.6667, 0.2464], ["N", 0.3333, 1.0, 0.2464], ["N", 0.1667, 0.1667, 0.2464], ["N", 0.3333, 0.5, 0.2464], ["N", 0.5, 0.8333, 0.2464], ["N", 0.5, 0.3333, 0.2464], ["N", 0.6667, 0.6667, 0.2464], ["N", 0.8333, 1.0, 0.2464], ["N", 0.6667, 0.1667, 0.2464], ["N", 0.8333, 0.5, 0.2464], ["N", 0.0, 0.8333, 0.2464], ["N", 1.0, 0.3333, 0.2464], ["H", 0.3333, 1.0, 0.2692], ["H", 0.1667, 0.1667, 0.2692], ["H", 0.3333, 0.5, 0.2692], ["H", 0.5, 0.8333, 0.2692], ["H", 0.6667, 0.6667, 0.2692], ["H", 0.6667, 0.1667, 0.2692], ["H", 0.8333, 0.5, 0.2692], ["H", 0.0, 0.8333, 0.2692], ["H", 1.0, 0.3333, 0.2692], ["Be", 0.3207, 0.3729, 0.678], ["O", 0.0802, 0.53, 0.8358], ["Ta", 0.0434, 0.373, 0.9383], ["Be", 0.2145, 0.673, 0.8405], ["O", 0.8787, 0.825, 0.9062], ["Ta", 0.2962, 0.3449, 0.921], ["O", 0.4308, 0.2831, 0.9114], ["O", 0.8177, 0.1775, 0.6671], ["O", 0.8496, 0.5288, 0.8147], ["Ta", 0.8638, 0.0083, 0.8251], ["Be", 0.372, 0.5747, 0.8281], ["O", 0.5801, 0.4015, 0.8552], ["Be", 0.4305, 0.0518, 0.8354], ["Be", 0.0247, 0.1711, 0.8756], ["Be", 0.047, 0.1755, 0.7418], ["O", 0.1579, 0.3078, 0.7631], ["Be", 0.3498, 0.8099, 0.9105], ["O", 0.6328, 0.165, 0.9094], ["Ta", 0.7187, 0.1034, 0.9333], ["O", 0.9692, 0.9674, 0.9618], ["Be", 0.6301, 0.1038, 0.8047], ["O", 0.0205, 0.7755, 0.7114], ["O", 0.5319, 0.9302, 0.8706], ["O", 0.5774, 0.8433, 0.7617], ["O", 0.3767, 0.1368, 0.9586], ["O", 0.4876, 0.9752, 0.816], ["O", 0.8993, 0.2795, 0.9096], ["O", 0.7974, 0.1158, 0.809], ["O", 0.0824, 0.1195, 0.7134], ["O", 0.0836, 0.4378, 0.73], ["O", 0.5516, 0.6978, 0.967], ["O", 0.9164, 0.6757, 0.7624], ["O", 0.2807, 0.0213, 0.8244], ["O", 0.5071, 0.4216, 0.7399], ["Be", 0.4847, 0.8662, 0.8388], ["Be", 0.6782, 0.7992, 0.699], ["O", 0.6791, 0.0416, 0.7169], ["O", 0.6679, 0.8446, 0.8224], ["O", 0.654, 0.2488, 0.8166], ["O", 0.1221, 0.79, 0.9618], ["Ta", 0.1697, 0.5084, 0.6903], ["O", 0.1436, 0.2975, 0.9585], ["O", 0.0719, 0.1494, 0.8231], ["O", 0.3932, 0.9625, 0.9136], ["O", 0.8673, 0.2186, 0.9624], ["O", 0.3635, 0.7043, 0.8348], ["Be", 0.5038, 0.4362, 0.8308], ["O", 0.236, 0.6873, 0.7119], ["O", 0.4587, 0.7478, 0.9133], ["Ta", 0.2559, 0.9986, 0.7817], ["Be", 0.5034, 0.6504, 0.8961], ["Be", 0.1242, 0.7263, 0.8865], ["O", 0.0283, 0.504, 0.6675], ["Be", 0.487, 0.6454, 0.6777], ["O", 0.7779, 0.6826, 0.8423], ["Ta", 0.8453, 0.7038, 0.7988], ["O", 0.696, 0.5089, 0.9042], ["Be", 0.9912, 0.5137, 0.807], ["Be", 0.7957, 0.8848, 0.8919], ["O", 0.0415, 0.5177, 0.9597], ["Be", 0.785, 0.5069, 0.6816], ["O", 0.8967, 0.1249, 0.7525], ["Be", 0.5192, 0.3824, 0.7719], ["Be", 0.8948, 0.6565, 0.7284], ["O", 0.6294, 0.7849, 0.6666], ["O", 0.6781, 0.6738, 0.7837], ["O", 0.4698, 0.4989, 0.6666], ["Be", 0.7326, 0.5174, 0.9396], ["Ta", 0.6647, 0.1625, 0.6879], ["Be", 0.5337, 0.4118, 0.8909], ["Be", 0.4825, 0.291, 0.9462], ["Ta", 0.9965, 0.8501, 0.9372], ["O", 0.728, 0.962, 0.9124], ["O", 0.7042, 0.3512, 0.6681], ["O", 0.3419, 0.6443, 0.6672], ["O", 0.7753, 0.5211, 0.7155], ["Be", 0.2343, 0.4484, 0.7428], ["O", 0.1448, 0.2111, 0.8981], ["Be", 0.6405, 0.7098, 0.8447], ["Be", 0.451, 0.723, 0.9482], ["Ta", 0.2289, 0.8504, 0.71], ["O", 0.5132, 0.0435, 0.6657], ["O", 0.7892, 0.3632, 0.8655], ["Be", 0.4843, 0.7069, 0.7442], ["Be", 0.5048, 0.0499, 0.888], ["O", 0.5887, 0.2334, 0.7216], ["O", 0.9942, 0.9378, 0.6684], ["Be", 0.1691, 0.8666, 0.8334], ["O", 0.0844, 0.5861, 0.7788], ["O", 0.1643, 0.9711, 0.9193], ["Be", 0.1009, 0.4063, 0.841], ["O", 0.8167, 0.9089, 0.7129], ["Be", 0.2163, 0.1313, 0.6975], ["O", 0.2983, 0.4315, 0.7106], ["Be", 0.5877, 0.8654, 0.892], ["Be", 0.6207, 0.2687, 0.8495], ["Be", 0.0745, 0.7162, 0.7738], ["O", 0.3751, 0.5651, 0.7565], ["O", 0.1738, 0.3647, 0.6646], ["O", 0.2356, 0.4227, 0.8242], ["O", 0.4192, 0.3423, 0.8016], ["Be", 0.4279, 0.099, 0.7273], ["O", 0.9984, 0.2849, 0.86], ["Ta", 0.7966, 0.5399, 0.8669], ["Be", 0.3162, 0.0271, 0.9301], ["O", 0.6573, 0.3733, 0.7692], ["Be", 0.5683, 0.9743, 0.7459], ["O", 0.5394, 0.6766, 0.714], ["O", 0.1922, 0.7041, 0.9131], ["O", 0.3154, 0.7039, 0.9622], ["O", 0.4136, 0.3978, 0.9582], ["Be", 0.8887, 0.3105, 0.8758], ["O", 0.1666, 0.0948, 0.7749], ["O", 0.4253, 0.1285, 0.7648], ["O", 0.6499, 0.1135, 0.7682], ["O", 0.1922, 0.8442, 0.7554], ["O", 0.6373, 0.7587, 0.8785], ["O", 0.8383, 0.6544, 0.9563], ["O", 0.4921, 0.1382, 0.8625], ["Be", 0.7968, 0.019, 0.7296], ["O", 0.0817, 0.8051, 0.8049], ["O", 0.2031, 0.462, 0.9149], ["O", 0.2004, 0.7902, 0.8567], ["O", 0.4401, 0.4936, 0.8956], ["O", 0.6457, 0.3763, 0.9574], ["Be", 0.6311, 0.7892, 0.7878], ["O", 0.2846, 0.0539, 0.7122], ["O", 0.8922, 0.0134, 0.8671], ["O", 0.5057, 0.5732, 0.8335], ["Be", 0.6411, 0.4083, 0.7323], ["O", 0.4267, 0.9521, 0.7268], ["O", 0.8651, 0.6502, 0.6646], ["Be", 0.4449, 0.5124, 0.7292], ["Be", 0.5964, 0.2141, 0.7588], ["O", 0.589, 0.0018, 0.9633], ["Be", 0.9617, 0.9881, 0.6981], ["Ta", 0.2176, 0.2718, 0.7989], ["O", 0.1698, 0.8347, 0.6678], ["Be", 0.7567, 0.3724, 0.7958], ["Be", 0.9976, 0.7927, 0.6767], ["O", 0.8877, 0.3516, 0.7802], ["O", 0.9654, 0.6466, 0.8838], ["Be", 0.8225, 0.1851, 0.7741], ["Be", 0.1735, 0.6896, 0.948], ["O", 0.9109, 0.9013, 0.8001], ["Be", 0.0134, 0.4549, 0.7594], ["O", 0.3004, 0.2196, 0.6699]]}, "structure_after_r2scan": {"lattice_angstrom": [[9.567, 5.524, 0.0], [-9.567, 5.524, 0.0], [0.0, 0.0, 44.764]], "sites_fractional": [["Ga", 0.002, 0.5031, 0.6265], ["Ga", 0.172, 0.8379, 0.6263], ["Ga", 0.0006, 0.9959, 0.6284], ["Ga", 0.1653, 0.3377, 0.6247], ["Ga", 0.336, 0.6668, 0.6258], ["Ga", 0.33, 0.178, 0.6309], ["Ga", 0.5006, 0.5037, 0.6266], ["Ga", 0.6668, 0.8334, 0.6272], ["Ga", 0.5006, 0.0065, 0.6251], ["Ga", 0.6716, 0.3385, 0.6265], ["Ga", 0.8368, 0.6678, 0.6249], ["Ga", 0.8345, 0.1705, 0.6262], ["N", 0.1702, 0.6703, 0.6126], ["N", 0.334, 0.0106, 0.6138], ["N", 0.1623, 0.1668, 0.6132], ["N", 0.3348, 0.5019, 0.6105], ["N", 0.5009, 0.8382, 0.6127], ["N", 0.5012, 0.335, 0.614], ["N", 0.6694, 0.6682, 0.6121], ["N", 0.8349, 0.0013, 0.6142], ["N", 0.6686, 0.171, 0.6116], ["N", 0.8366, 0.5009, 0.6114], ["N", 0.0042, 0.835, 0.6117], ["N", 0.9982, 0.3359, 0.6117], ["Ga", 0.1672, 0.6671, 0.5689], ["Ga", 0.3331, 0.0023, 0.5695], ["Ga", 0.1661, 0.166, 0.5694], ["Ga", 0.3338, 0.5003, 0.568], ["Ga", 0.5001, 0.8338, 0.5689], ["Ga", 0.4995, 0.333, 0.5697], ["Ga", 0.6667, 0.6665, 0.5688], ["Ga", 0.834, 0.0, 0.5696], ["Ga", 0.6672, 0.1677, 0.5685], ["Ga", 0.8338, 0.4998, 0.5684], ["Ga", 0.0007, 0.8339, 0.5686], ["Ga", 0.9997, 0.3338, 0.5685], ["N", 0.0, 0.5, 0.5545], ["N", 0.1667, 0.8333, 0.5545], ["N", 0.0, 0.0, 0.5545], ["N", 0.1667, 0.3333, 0.5545], ["N", 0.3333, 0.6667, 0.5545], ["N", 0.3333, 0.1667, 0.5545], ["N", 0.5, 0.5, 0.5545], ["N", 0.6667, 0.8333, 0.5545], ["N", 0.5, 0.0, 0.5545], ["N", 0.6667, 0.3333, 0.5545], ["N", 0.8333, 0.6667, 0.5545], ["N", 0.8333, 0.1667, 0.5545], ["Ga", 0.0, 0.5, 0.5107], ["Ga", 0.1667, 0.8333, 0.5107], ["Ga", 0.0, 0.0, 0.5107], ["Ga", 0.1667, 0.3333, 0.5107], ["Ga", 0.3333, 0.6667, 0.5107], ["Ga", 0.3333, 0.1667, 0.5107], ["Ga", 0.5, 0.5, 0.5107], ["Ga", 0.6667, 0.8333, 0.5107], ["Ga", 0.5, 0.0, 0.5107], ["Ga", 0.6667, 0.3333, 0.5107], ["Ga", 0.8333, 0.6667, 0.5107], ["Ga", 0.8333, 0.1667, 0.5107], ["N", 0.1667, 0.6667, 0.4964], ["N", 0.3333, 1.0, 0.4964], ["N", 0.1667, 0.1667, 0.4964], ["N", 0.3333, 0.5, 0.4964], ["N", 0.5, 0.8333, 0.4964], ["N", 0.5, 0.3333, 0.4964], ["N", 0.6667, 0.6667, 0.4964], ["N", 0.8333, 1.0, 0.4964], ["N", 0.6667, 0.1667, 0.4964], ["N", 0.8333, 0.5, 0.4964], ["N", 0.0, 0.8333, 0.4964], ["N", 1.0, 0.3333, 0.4964], ["Ga", 0.1667, 0.6667, 0.4527], ["Ga", 0.3333, 1.0, 0.4527], ["Ga", 0.1667, 0.1667, 0.4527], ["Ga", 0.3333, 0.5, 0.4527], ["Ga", 0.5, 0.8333, 0.4527], ["Ga", 0.5, 0.3333, 0.4527], ["Ga", 0.6667, 0.6667, 0.4527], ["Ga", 0.8333, 1.0, 0.4527], ["Ga", 0.6667, 0.1667, 0.4527], ["Ga", 0.8333, 0.5, 0.4527], ["Ga", 0.0, 0.8333, 0.4527], ["Ga", 1.0, 0.3333, 0.4527], ["N", 0.0, 0.5, 0.4384], ["N", 0.1667, 0.8333, 0.4384], ["N", 0.0, 0.0, 0.4384], ["N", 0.1667, 0.3333, 0.4384], ["N", 0.3333, 0.6667, 0.4384], ["N", 0.3333, 0.1667, 0.4384], ["N", 0.5, 0.5, 0.4384], ["N", 0.6667, 0.8333, 0.4384], ["N", 0.5, 0.0, 0.4384], ["N", 0.6667, 0.3333, 0.4384], ["N", 0.8333, 0.6667, 0.4384], ["N", 0.8333, 0.1667, 0.4384], ["Ga", 0.0, 0.5, 0.3947], ["Ga", 0.1667, 0.8333, 0.3947], ["Ga", 0.0, 0.0, 0.3947], ["Ga", 0.1667, 0.3333, 0.3947], ["Ga", 0.3333, 0.6667, 0.3947], ["Ga", 0.3333, 0.1667, 0.3947], ["Ga", 0.5, 0.5, 0.3947], ["Ga", 0.6667, 0.8333, 0.3947], ["Ga", 0.5, 0.0, 0.3947], ["Ga", 0.6667, 0.3333, 0.3947], ["Ga", 0.8333, 0.6667, 0.3947], ["Ga", 0.8333, 0.1667, 0.3947], ["N", 0.1667, 0.6667, 0.3804], ["N", 0.3333, 1.0, 0.3804], ["N", 0.1667, 0.1667, 0.3804], ["N", 0.3333, 0.5, 0.3804], ["N", 0.5, 0.8333, 0.3804], ["N", 0.5, 0.3333, 0.3804], ["N", 0.6667, 0.6667, 0.3804], ["N", 0.8333, 1.0, 0.3804], ["N", 0.6667, 0.1667, 0.3804], ["N", 0.8333, 0.5, 0.3804], ["N", 0.0, 0.8333, 0.3804], ["N", 1.0, 0.3333, 0.3804], ["H", 0.3333, 1.0, 0.3576], ["H", 0.1667, 0.1667, 0.3576], ["H", 0.3333, 0.5, 0.3576], ["H", 0.5, 0.8333, 0.3576], ["H", 0.6667, 0.6667, 0.3576], ["H", 0.6667, 0.1667, 0.3576], ["H", 0.8333, 0.5, 0.3576], ["H", 0.0, 0.8333, 0.3576], ["H", 1.0, 0.3333, 0.3576], ["Ga", 0.0039, 0.5014, 0.0025], ["Ga", 0.1627, 0.8286, 0.0016], ["Ga", 0.9968, 0.9965, 0.0018], ["Ga", 0.1694, 0.3286, 0.0013], ["Ga", 0.3329, 0.6721, 0.0018], ["Ga", 0.3335, 0.1576, 0.9972], ["Ga", 0.4921, 0.4962, 0.9962], ["Ga", 0.654, 0.8182, 0.9987], ["Ga", 0.5073, 0.9995, 0.0003], ["Ga", 0.6622, 0.3378, 0.9986], ["Ga", 0.8332, 0.663, 0.9995], ["Ga", 0.8339, 0.1694, 0.0027], ["N", 0.165, 0.6656, 0.0166], ["N", 0.3353, 0.9948, 0.0134], ["N", 0.1687, 0.1618, 0.0136], ["N", 0.3318, 0.501, 0.0133], ["N", 0.5007, 0.8339, 0.0162], ["N", 0.4934, 0.3291, 0.0135], ["N", 0.6645, 0.6559, 0.0136], ["N", 0.826, 0.9945, 0.0128], ["N", 0.6679, 0.1741, 0.0144], ["N", 0.8341, 0.4974, 0.0135], ["N", 0.9957, 0.8295, 0.0154], ["N", 0.0052, 0.3339, 0.0154], ["Ga", 0.167, 0.6669, 0.0591], ["Ga", 0.3342, 0.9999, 0.0574], ["Ga", 0.1681, 0.1661, 0.0578], ["Ga", 0.3344, 0.5007, 0.0575], ["Ga", 0.5005, 0.8339, 0.0586], ["Ga", 0.4988, 0.333, 0.0569], ["Ga", 0.6659, 0.6644, 0.0572], ["Ga", 0.8311, 0.998, 0.0575], ["Ga", 0.666, 0.1683, 0.0579], ["Ga", 0.8326, 0.4994, 0.0577], ["Ga", 0.999, 0.832, 0.0585], ["Ga", 0.0013, 0.334, 0.0588], ["N", 0.0, 0.5, 0.0723], ["N", 0.1667, 0.8333, 0.0723], ["N", 0.0, 0.0, 0.0723], ["N", 0.1667, 0.3333, 0.0723], ["N", 0.3333, 0.6667, 0.0723], ["N", 0.3333, 0.1667, 0.0723], ["N", 0.5, 0.5, 0.0723], ["N", 0.6667, 0.8333, 0.0723], ["N", 0.5, 0.0, 0.0723], ["N", 0.6667, 0.3333, 0.0723], ["N", 0.8333, 0.6667, 0.0723], ["N", 0.8333, 0.1667, 0.0723], ["Ga", 0.0, 0.5, 0.116], ["Ga", 0.1667, 0.8333, 0.116], ["Ga", 0.0, 0.0, 0.116], ["Ga", 0.1667, 0.3333, 0.116], ["Ga", 0.3333, 0.6667, 0.116], ["Ga", 0.3333, 0.1667, 0.116], ["Ga", 0.5, 0.5, 0.116], ["Ga", 0.6667, 0.8333, 0.116], ["Ga", 0.5, 0.0, 0.116], ["Ga", 0.6667, 0.3333, 0.116], ["Ga", 0.8333, 0.6667, 0.116], ["Ga", 0.8333, 0.1667, 0.116], ["N", 0.1667, 0.6667, 0.1303], ["N", 0.3333, 1.0, 0.1303], ["N", 0.1667, 0.1667, 0.1303], ["N", 0.3333, 0.5, 0.1303], ["N", 0.5, 0.8333, 0.1303], ["N", 0.5, 0.3333, 0.1303], ["N", 0.6667, 0.6667, 0.1303], ["N", 0.8333, 1.0, 0.1303], ["N", 0.6667, 0.1667, 0.1303], ["N", 0.8333, 0.5, 0.1303], ["N", 0.0, 0.8333, 0.1303], ["N", 1.0, 0.3333, 0.1303], ["Ga", 0.1667, 0.6667, 0.1741], ["Ga", 0.3333, 1.0, 0.1741], ["Ga", 0.1667, 0.1667, 0.1741], ["Ga", 0.3333, 0.5, 0.1741], ["Ga", 0.5, 0.8333, 0.1741], ["Ga", 0.5, 0.3333, 0.1741], ["Ga", 0.6667, 0.6667, 0.1741], ["Ga", 0.8333, 1.0, 0.1741], ["Ga", 0.6667, 0.1667, 0.1741], ["Ga", 0.8333, 0.5, 0.1741], ["Ga", 0.0, 0.8333, 0.1741], ["Ga", 1.0, 0.3333, 0.1741], ["N", 0.0, 0.5, 0.1884], ["N", 0.1667, 0.8333, 0.1884], ["N", 0.0, 0.0, 0.1884], ["N", 0.1667, 0.3333, 0.1884], ["N", 0.3333, 0.6667, 0.1884], ["N", 0.3333, 0.1667, 0.1884], ["N", 0.5, 0.5, 0.1884], ["N", 0.6667, 0.8333, 0.1884], ["N", 0.5, 0.0, 0.1884], ["N", 0.6667, 0.3333, 0.1884], ["N", 0.8333, 0.6667, 0.1884], ["N", 0.8333, 0.1667, 0.1884], ["Ga", 0.0, 0.5, 0.2321], ["Ga", 0.1667, 0.8333, 0.2321], ["Ga", 0.0, 0.0, 0.2321], ["Ga", 0.1667, 0.3333, 0.2321], ["Ga", 0.3333, 0.6667, 0.2321], ["Ga", 0.3333, 0.1667, 0.2321], ["Ga", 0.5, 0.5, 0.2321], ["Ga", 0.6667, 0.8333, 0.2321], ["Ga", 0.5, 0.0, 0.2321], ["Ga", 0.6667, 0.3333, 0.2321], ["Ga", 0.8333, 0.6667, 0.2321], ["Ga", 0.8333, 0.1667, 0.2321], ["N", 0.1667, 0.6667, 0.2464], ["N", 0.3333, 1.0, 0.2464], ["N", 0.1667, 0.1667, 0.2464], ["N", 0.3333, 0.5, 0.2464], ["N", 0.5, 0.8333, 0.2464], ["N", 0.5, 0.3333, 0.2464], ["N", 0.6667, 0.6667, 0.2464], ["N", 0.8333, 1.0, 0.2464], ["N", 0.6667, 0.1667, 0.2464], ["N", 0.8333, 0.5, 0.2464], ["N", 0.0, 0.8333, 0.2464], ["N", 1.0, 0.3333, 0.2464], ["H", 0.3333, 1.0, 0.2692], ["H", 0.1667, 0.1667, 0.2692], ["H", 0.3333, 0.5, 0.2692], ["H", 0.5, 0.8333, 0.2692], ["H", 0.6667, 0.6667, 0.2692], ["H", 0.6667, 0.1667, 0.2692], ["H", 0.8333, 0.5, 0.2692], ["H", 0.0, 0.8333, 0.2692], ["H", 1.0, 0.3333, 0.2692], ["Be", 0.3225, 0.382, 0.678], ["O", 0.0887, 0.5537, 0.84], ["Ta", 0.0465, 0.38, 0.9385], ["Be", 0.2194, 0.6969, 0.8471], ["O", 0.8661, 0.8374, 0.909], ["Ta", 0.3014, 0.3571, 0.9216], ["O", 0.4338, 0.2948, 0.9107], ["O", 0.8173, 0.1835, 0.6673], ["O", 0.8615, 0.5474, 0.8155], ["Ta", 0.8716, 0.026, 0.8252], ["Be", 0.3755, 0.5959, 0.8295], ["O", 0.59, 0.4245, 0.8554], ["Be", 0.4348, 0.0748, 0.8355], ["Be", 0.0296, 0.1863, 0.8761], ["Be", 0.0508, 0.1853, 0.7421], ["O", 0.1601, 0.3198, 0.763], ["Be", 0.3537, 0.8199, 0.91], ["O", 0.635, 0.1859, 0.9098], ["Ta", 0.7172, 0.1189, 0.9334], ["O", 0.9978, 0.9743, 0.9611], ["Be", 0.6355, 0.12, 0.8052], ["O", 0.0243, 0.7864, 0.7117], ["O", 0.5437, 0.9553, 0.8702], ["O", 0.5796, 0.8537, 0.7623], ["O", 0.3562, 0.1356, 0.9559], ["O", 0.4878, 0.9934, 0.8162], ["O", 0.9023, 0.2917, 0.9098], ["O", 0.8039, 0.131, 0.8087], ["O", 0.0857, 0.1291, 0.7136], ["O", 0.0917, 0.457, 0.731], ["O", 0.5746, 0.7295, 0.9638], ["O", 0.9248, 0.6908, 0.7631], ["O", 0.2851, 0.0433, 0.8249], ["O", 0.5132, 0.4354, 0.7402], ["Be", 0.4841, 0.8861, 0.8397], ["Be", 0.6807, 0.8088, 0.6989], ["O", 0.6823, 0.0507, 0.7173], ["O", 0.6777, 0.8611, 0.8222], ["O", 0.6664, 0.267, 0.8171], ["O", 0.1269, 0.7951, 0.9616], ["Ta", 0.1739, 0.5192, 0.6907], ["O", 0.1469, 0.3039, 0.9586], ["O", 0.0792, 0.1689, 0.8231], ["O", 0.3972, 0.974, 0.9125], ["O", 0.8688, 0.2252, 0.9625], ["O", 0.366, 0.7242, 0.8383], ["Be", 0.5125, 0.459, 0.8311], ["O", 0.2435, 0.7021, 0.7114], ["O", 0.4637, 0.764, 0.9125], ["Ta", 0.2638, 0.0128, 0.7824], ["Be", 0.5099, 0.666, 0.8961], ["Be", 0.1366, 0.7876, 0.8926], ["O", 0.0311, 0.5121, 0.6679], ["Be", 0.4899, 0.654, 0.6777], ["O", 0.7866, 0.7001, 0.843], ["Ta", 0.8529, 0.7199, 0.7994], ["O", 0.6962, 0.5188, 0.9057], ["Be", 0.0116, 0.5575, 0.8116], ["Be", 0.7972, 0.9045, 0.892], ["O", 0.0452, 0.5236, 0.9601], ["Be", 0.7898, 0.5157, 0.6821], ["O", 0.9001, 0.1332, 0.7524], ["Be", 0.5269, 0.4001, 0.7724], ["Be", 0.9005, 0.6684, 0.7292], ["O", 0.6317, 0.7924, 0.6666], ["O", 0.686, 0.6887, 0.784], ["O", 0.4716, 0.507, 0.6667], ["Be", 0.7275, 0.5143, 0.9403], ["Ta", 0.6663, 0.1708, 0.6882], ["Be", 0.5377, 0.4266, 0.891], ["Be", 0.4785, 0.2903, 0.9453], ["Ta", 0.9856, 0.837, 0.9366], ["O", 0.7291, 0.9815, 0.9117], ["O", 0.7071, 0.3596, 0.6685], ["O", 0.3448, 0.6523, 0.6672], ["O", 0.7823, 0.5321, 0.7161], ["Be", 0.238, 0.4605, 0.743], ["O", 0.1482, 0.2215, 0.899], ["Be", 0.6481, 0.7292, 0.8447], ["Be", 0.4642, 0.7454, 0.9477], ["Ta", 0.2333, 0.8633, 0.7102], ["O", 0.5152, 0.0512, 0.666], ["O", 0.8005, 0.3866, 0.8667], ["Be", 0.4869, 0.7178, 0.7447], ["Be", 0.5117, 0.0698, 0.8877], ["O", 0.5939, 0.2452, 0.7222], ["O", 0.9961, 0.9454, 0.6685], ["Be", 0.1748, 0.8896, 0.8347], ["O", 0.0906, 0.5995, 0.7813], ["O", 0.1506, 0.9292, 0.9124], ["Be", 0.1085, 0.4269, 0.8421], ["O", 0.8196, 0.9178, 0.7128], ["Be", 0.2207, 0.1429, 0.6979], ["O", 0.3011, 0.4411, 0.7109], ["Be", 0.5909, 0.8825, 0.8915], ["Be", 0.6303, 0.2913, 0.8496], ["Be", 0.0826, 0.7308, 0.7747], ["O", 0.3789, 0.5756, 0.757], ["O", 0.1763, 0.3739, 0.6648], ["O", 0.2407, 0.4435, 0.8243], ["O", 0.4278, 0.3642, 0.8021], ["Be", 0.4331, 0.1111, 0.7282], ["O", 0.0049, 0.3015, 0.8603], ["Ta", 0.8066, 0.562, 0.8694], ["Be", 0.3033, 0.0191, 0.9284], ["O", 0.6635, 0.3884, 0.7698], ["Be", 0.5714, 0.9858, 0.7464], ["O", 0.5415, 0.687, 0.7142], ["O", 0.1985, 0.7149, 0.9128], ["O", 0.3231, 0.7116, 0.9621], ["O", 0.4189, 0.406, 0.9585], ["Be", 0.8961, 0.3287, 0.8762], ["O", 0.1788, 0.1137, 0.7758], ["O", 0.4325, 0.1437, 0.7653], ["O", 0.6523, 0.124, 0.7686], ["O", 0.1966, 0.8574, 0.7559], ["O", 0.6418, 0.7764, 0.8782], ["O", 0.8382, 0.6526, 0.9566], ["O", 0.4998, 0.1607, 0.8624], ["Be", 0.8005, 0.0283, 0.7295], ["O", 0.0912, 0.8201, 0.806], ["O", 0.2079, 0.4725, 0.9157], ["O", 0.2021, 0.818, 0.8596], ["O", 0.4457, 0.5085, 0.8962], ["O", 0.6416, 0.372, 0.9575], ["Be", 0.6376, 0.8032, 0.7882], ["O", 0.2898, 0.0671, 0.7129], ["O", 0.8989, 0.0288, 0.8675], ["O", 0.5106, 0.5944, 0.8336], ["Be", 0.6474, 0.4211, 0.7329], ["O", 0.4311, 0.9645, 0.7274], ["O", 0.8688, 0.658, 0.6649], ["Be", 0.4488, 0.5236, 0.7295], ["Be", 0.6028, 0.2285, 0.7595], ["O", 0.5843, 0.0137, 0.9625], ["Be", 0.9652, 0.9965, 0.6982], ["Ta", 0.2253, 0.2915, 0.7989], ["O", 0.1729, 0.8461, 0.668], ["Be", 0.7704, 0.3881, 0.7954], ["Be", 0.0008, 0.8015, 0.677], ["O", 0.8862, 0.359, 0.7773], ["O", 0.9673, 0.6756, 0.8892], ["Be", 0.8259, 0.1965, 0.7732], ["Be", 0.1823, 0.6983, 0.9475], ["O", 0.9205, 0.9179, 0.8007], ["Be", 0.0195, 0.4688, 0.7612], ["O", 0.3024, 0.2282, 0.6699]]}, "definitions": "The barrier for holes is the channel's valence edge less the insulator's, and that for electrons is the insulator's conduction edge less the channel's. By our own rule, the glass's valence edge passes over one filled level for every 20 anions, which in oxides usually puts it 0.2 to 0.7 eV under the highest, and with nitrogen can put it further. Its conduction edge passes over up to as many empty levels that are spread over fewer than ten atoms.", "run_times": ["r²SCAN and HSE06 on the channel's crystal (4 atoms): 11 s on 16 vCPUs (Intel Xeon).", "melt, quench and vibrations of the glass with PET-MAD, 6 runs (138 atoms): 2,430 to 3,084 s each on 4 vCPUs (AMD EPYC).", "r²SCAN relaxation of the glass in the DFT code, 6 runs (138 atoms): 204 to 614 s each on 16 vCPUs (Intel Xeon).", "levels of the glass in the DFT code, once with HSE06 and twice with dielectric-dependent PBE0, 6 runs (138 atoms): 223 to 727 s each on 16 vCPUs (AMD EPYC, Intel Xeon).", "melt and quench of the insulator on the channel with PET-MAD, 10 runs (315 atoms): 1,153 to 2,003 s each on 16 vCPUs (AMD EPYC, Intel Xeon).", "r²SCAN relaxation of the stack in the DFT code, 10 runs (405 atoms): 455 to 844 s each on 16 vCPUs (Intel Xeon)."]}